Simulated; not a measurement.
{"formula": "ZnInAlTe4", "space_group": "I-4", "property": "band gap under pressure", "method": {"name": "r²SCAN+rVV10, from cells of slightly less and more volume with the shape and atoms relaxed, at 0 K", "program": "dft", "known_error": "In our tests of r²SCAN on nine mostly stiff crystals without moments, the gap's dE/d ln V was on average 1.0 eV from the measured one and its dE/dP 7 meV per GPa, though a soft crystal's error per GPa can be many times that."}, "notes": ["The slopes leave out spin–orbit coupling, which can change them.", "The remaining notes are on the crystal's structure and ground state.", "The gap in r²SCAN+rVV10 is typically 20 to 30% too narrow, by our tests.", "With spin–orbit coupling a gap in r²SCAN+rVV10 is usually too narrow, so it needn't be nearer the real one than the gap without."], "caution": "Some of these results are doubtful; see the notes after them.", "values": {"gap_slope_with_pressure_meV_per_GPa": -67.1, "gap_slope_with_log_volume_eV": 2.33, "least_direct_gap_slope_with_log_volume_eV": null, "hydrostatic_bulk_modulus_GPa": 34.8}, "structure": {"cell": {"a": 6.027, "c": 12.259}, "sites": [["Zn", "2a", 0, 0, 0], ["In", "2c", 0, 0.5, 0.25], ["Al", "2b", 0, 0, 0.5], ["Te", "8g", 0.2211, 0.2749, 0.627]], "relaxed_in": "r²SCAN+rVV10", "starting_structure": "a calculated one from the Open Quantum Materials Database"}, "ground_state": {"method": "r²SCAN+rVV10", "program": "dft", "energy_above_hull_meV_per_atom": 1, "band_gap_eV": 1.49, "band_gap_with_spin_orbit_eV": 1.24, "magnetic_order": "none"}, "notes_on_the_results": {"notes": ["With 2% less and more volume (steps of 0.02 in ln V), and the shape and atoms relaxed, the pressure changes by +0.73 and −0.66 GPa, which is a bulk modulus of 34.8 GPa. Each 1% of volume changes a by 0.30% and c by 0.39%.", "The r²SCAN+rVV10 gap changes by −47 meV when squeezed and by +46 meV when stretched, so dE/d ln V is 2.33 eV and dE/dP is −67.1 meV per GPa.", "The least direct gap changes by −48 meV when squeezed and by +14 meV when stretched. Those make no single slope. The squeezed side alone gives a dE/d ln V of 2.40 eV and the stretched side 0.68, and neither counts as a result."]}, "run_times": {"this_property": ["r²SCAN+rVV10 relaxation in a fixed cell, 7 runs (7 atoms, 200 k-points): from 8 s (1 step) to 14 s (4 steps) on 16 vCPUs (AMD EPYC), summing to 71 s.", "r²SCAN+rVV10 single point with band energies, 3 runs (7 atoms, 4×4×4 k-mesh): from 13 s to 15 s (both of those: bands at 37 k-points) on 4 vCPUs (AMD EPYC), summing to 42 s.", "Together these used 22 vCPU-minutes."]}}